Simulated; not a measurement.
{"formula": "Sc2PdAl", "space_group": "P4/mmm", "property": "Bader charges", "method": {"name": "r²SCAN, with Bader's analysis of the density", "program": "our DFT code", "known_error": "In our tests on over 100 crystals, our DFT code's and VASP's mean charges of an element differed by 0.01 e in the median, and by about 0.3 e at most, in perchlorates, where our DFT code's match a calculation with all the electrons."}, "notes": ["A Bader charge is not an oxidation state: in a salt it's usually smaller, and in an alloy it also counts how the atoms share the space.", "Our own script averages the atoms' charges, and gives any maximum of the density on a bond between two like atoms of a non-metal or metalloid to those atoms.", "Electrons between the atoms, as in an electride, count as an atom's unless the density has a maximum there."], "structure": {"cell": {"a": 3.365, "c": 6.57}, "sites": [["Sc", "2g", 0, 0, 0.2397], ["Pd", "1c", 0.5, 0.5, 0], ["Al", "1d", 0.5, 0.5, 0.5]], "relaxed_in": "r²SCAN", "starting_structure": "a calculated one from the Alexandria database"}, "values": {"mean_charges_e": {"Sc": 1.47, "Pd": -1.76, "Al": -1.17}, "mean_basin_volumes_Å3": {"Sc": 11.7, "Pd": 26.0, "Al": 25.1}}, "ground_state": {"method": "r²SCAN", "program": "our DFT code", "energy_above_hull_meV_per_atom": 19, "magnetic_order": "none"}, "run_times": {"this_property": ["Our DFT code, r²SCAN single point with Bader charges (4 atoms, 2,744 k-points): 15 s on 4 vCPUs (AMD EPYC)."]}}